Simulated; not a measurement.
{"formula": "SrLaSbTe", "space_group": "R3m", "property": "Bader charges", "method": {"name": "r²SCAN+rVV10, with Bader's analysis of the density", "program": "our DFT code", "known_error": "In our tests on over 100 crystals, our DFT code's and VASP's mean charges of an element differed by 0.01 e in the median, and by about 0.3 e at most, in perchlorates, where our DFT code's match a calculation with all the electrons."}, "notes": ["A Bader charge is not an oxidation state: in a salt it's usually smaller, and in an alloy it also counts how the atoms share the space.", "Our own script averages the atoms' charges, and gives any maximum of the density on a bond between two like atoms of a non-metal or metalloid to those atoms.", "The values leave out spin–orbit coupling.", "The remaining notes are on the crystal's structure and ground state.", "Without spin–orbit coupling, a narrow gap in r²SCAN+rVV10 of a compound of Sb, Te, Hg or Tl can be too wide as well as too narrow.", "With spin–orbit coupling a gap in r²SCAN+rVV10 is usually too narrow, so it needn't be nearer the real one than the gap without."], "values": {"mean_charges_e": {"Sr": 1.45, "La": 1.66, "Sb": -1.73, "Te": -1.38}, "mean_basin_volumes_Å3": {"Sr": 20.9, "La": 24.4, "Sb": 49.8, "Te": 49.6}}, "structure": {"cell": {"a": 4.674, "c": 22.954}, "sites": [["Sr", "3a", 0, 0, 0], ["La", "3a", 0, 0, 0.4928], ["Sb", "3a", 0, 0, 0.7514], ["Te", "3a", 0, 0, 0.2448]], "relaxed_in": "r²SCAN+rVV10", "starting_structure": "a calculated one from the Alexandria database"}, "ground_state": {"method": "r²SCAN+rVV10", "program": "our DFT code", "energy_above_hull_meV_per_atom": 66, "magnetic_order": "none"}, "run_times": {"this_property": ["Our DFT code, r²SCAN+rVV10 single point with Bader charges (4 atoms, 256 k-points): 14 s on 4 vCPUs (AMD EPYC)."]}}